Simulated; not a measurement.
{"formula": "Hg2TeSe", "space_group": "I-42d", "property": "relaxed structure and formation energy", "method": {"name": "r²SCAN+rVV10", "program": "our DFT code", "known_error": "On compounds with a large volume per atom in our tests, it missed measured formation enthalpies by 0.06 eV per atom and volumes by 1.7% on average. Its competing phases and elements may have used any of our builds. Put on one zero, their energies agreed within 0.13 meV per atom in nine of ten, but about one magnetic run in fifty ended in another state."}, "notes": ["A learned potential took the relaxation's first steps, and DFT finished it. No distortion of lower symmetry was looked for, except any that an order of spins or orbitals brings, so the crystal may be unstable against one.", "The values with spin–orbit coupling rest on a further run, with no atom moved. All the others leave it out. In our tests on six compounds, our DFT code and VASP differed by 0.01 eV per atom on average in the coupling's effect on the formation energy.", "The hull is built from a list of measured and predicted phases of these elements, in the same method. Most of those were relaxed by a learned potential and then loosely by DFT, which in a few left the potential's cell as it was."], "caution": "Some of these results are doubtful; see the notes after them.", "structure": {"cell": {"a": 6.335, "c": 12.662}, "sites": [["Hg", "8d", 0.2696, 0.25, 0.125], ["Te", "4a", 0, 0, 0], ["Se", "4b", 0, 0, 0.5]], "relaxed_in": "r²SCAN+rVV10", "before_relaxation": {"source": "a calculated one from the Alexandria database", "space_group": "I-42d", "cell": {"a": 6.457, "c": 12.903}, "sites": [["Hg", "8d", 0.268, 0.25, 0.125], ["Te", "4a", 0, 0, 0], ["Se", "4b", 0, 0, 0.5]]}}, "values": {"formation_energy_eV_per_atom": -0.19, "energy_above_hull_meV_per_atom": 17, "cohesive_energy_eV_per_atom": 1.86, "band_gap_eV": 0.0, "states_at_fermi_level_per_eV_per_atom": 0.006, "unenhanced_sommerfeld_coefficient_mJ_per_K2_per_mol_of_atoms": 0.014, "density_g_per_cm3": 7.94, "volume_Å3_per_atom": 31.76, "magnetic_order": "none", "formation_energy_with_spin_orbit_eV_per_atom": -0.206, "band_gap_with_spin_orbit_eV": 0.0, "states_at_fermi_level_with_spin_orbit_per_eV_per_atom": 0.0, "dimensions_of_bonding": 3, "is_polar": false, "nearest_neighbours_Å": {"Hg–Se": 2.67, "Hg–Te": 2.82}, "neighbours": {"Hg": "2 Se at 2.67 Å and 2 Te at 2.82 Å [HgSe₂Te₂ tetrahedron, angles 105 to 114°]", "Te": "4 Hg at 2.82 Å", "Se": "4 Hg at 2.67 Å"}, "lowest_mixture_of_other_formulas": [{"formula": "HgSe", "space_group": "P3_221", "share_of_atoms": 0.5, "formation_energy_eV_per_atom": -0.254, "structure_is_from": "the Materials Project"}, {"formula": "HgTe", "space_group": "F-43m", "share_of_atoms": 0.5, "formation_energy_eV_per_atom": -0.161, "structure_is_from": "the Materials Project"}], "energy_above_that_mixture_meV_per_atom": 17}, "notes_on_the_results": {"notes": ["The states at the Fermi level are averaged over about 0.1 eV. The mesh of k-points doesn't resolve so few, so they and the Sommerfeld coefficient are only rough.", "Through its 2 Te and 2 Se, Hg shares corners with 12 Hg (Hg–Se/Te–Hg 107 to 112°).", "The formation energy is relative to solid Hg, trigonal Te and trigonal Se.", "The HgSe in the mixture lies 24 meV per atom below its usual form, which is in space group F-43m (COD 9000047).", "Another structure of this formula, one from the Materials Project in space group R3m, lies 11 meV per atom above the crystal.", "The relaxed crystal is itself among the listed phases, one from Alexandria.", "No lower state came from starting with parallel spins.", "Any gap is under 0.05 eV, as the valence and conduction bands touch or nearly do. They are at most 0.01 eV apart.", "With spin–orbit coupling any gap is at most 0.02 eV.", "Its bands, in r²SCAN+rVV10, touch or overlap only slightly, and that functional can close a real gap."]}, "run_times": {"relaxation_and_ground_state": ["The learned potential PET-MAD, first guess at the structure, which DFT may not use (8 atoms): 9 s on 4 vCPUs (AMD EPYC).", "Our DFT code, r²SCAN+rVV10 single point, 5 runs (8 atoms): from 11 s (147 k-points, light settings) to 17 s (147 k-points, spin-polarised, light settings) on 4 vCPUs (AMD EPYC), summing to 75 s.", "Our DFT code, r²SCAN+rVV10 relaxation (8 atoms, 147 k-points, 4 steps): 7 s on 16 vCPUs (AMD EPYC).", "Our DFT code, r²SCAN+rVV10 single point with band energies, 2 runs (8 atoms, 200 k-points): 13 s (bands at 102 k-points) and 23 s (bands at 278 k-points) on 16 vCPUs (AMD EPYC).", "Our DFT code, r²SCAN+rVV10 single point with band energies, 2 runs (8 atoms, 200 k-points): 13 s (bands at 4 k-points) and 16 s (bands at 24 k-points) on 4 vCPUs (AMD EPYC).", "Our DFT code, r²SCAN+rVV10 single point with density of states (8 atoms, 75 k-points, 600-point k-mesh for the density of states): 37 s on 4 vCPUs (AMD EPYC).", "Our DFT code, r²SCAN+rVV10+SOC single point with density of states (8 atoms, 75 k-points, 600-point k-mesh for the density of states): 60 s on 16 vCPUs (AMD EPYC).", "Our DFT code, r²SCAN+rVV10+SOC single point with band energies (8 atoms, 75 k-points, bands at 9 k-points): 10 s on 16 vCPUs (AMD EPYC).", "Together these used 40 vCPU-minutes."]}}